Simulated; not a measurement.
{"formula": "KRuBr5", "space_group": "P-1", "property": "refractive index and optical absorption", "method": {"name": "r²SCAN+rVV10 by independent particles, moved to HSE06's gap, without excitons, local fields, phonons or spin–orbit coupling", "program": "dft", "known_error": "We have no test on magnets, and in our tests on 54 other crystals with direct gaps over 1.2 eV, it missed the refractive index measured below the gap by 3% on average."}, "notes": ["The onsets share the error of HSE06's gap. In our one test on a magnet of a 4d or 5d metal HSE06's gap was about 2 eV wider than the measured one, and in 44 magnetic insulators of 3d metals it missed by 0.7 eV on average.", "The remaining notes are on the crystal's structure and ground state.", "Without a U, the gap in r²SCAN+rVV10 of a compound with moments on an open d shell can be several times too narrow.", "r²SCAN+rVV10 can choose the wrong magnetic order, or give one to a crystal that really has none."], "caution": "Some of these results are doubtful; see the notes after them.", "values": {"refractive_index_at_long_wavelengths": 2.58, "electronic_permittivity": 6.66, "refractive_index_at_589_nm": 3.47, "refractive_index_at_589_nm_by_polarisation": {"at 11° from c": 3.01, "nearly perpendicular to the ac plane": 3.41, "at 9° from a": 3.95}, "birefringence_at_long_wavelengths": 0.235, "birefringence_at_589_nm": 0.948, "abbe_number": null, "onset_of_direct_absorption_at_1_per_μm_eV": 1.27, "onset_above_band_gap_eV": 0.0, "onset_of_direct_absorption_at_10_per_μm_eV": 1.7, "direct_absorption_at_589_nm_per_μm": 23, "efficiency_of_an_ideal_solar_cell_0.5_μm_thick_by_direct_absorption_percent": 32.0}, "structure": {"cell": {"a": 7.085, "b": 7.124, "c": 9.143, "alpha": 97.41, "beta": 105.91, "gamma": 110.44}, "sites": [["K", "2i", 0.2566, 0.5994, 0.3052], ["Ru", "1a", 0, 0, 0], ["Ru", "1b", 0, 0, 0.5], ["Br", "2i", 0.1745, 0.0664, 0.2941], ["Br", "2i", 0.1779, 0.7575, 0.9679], ["Br", "2i", 0.1926, 0.3821, 0.6205], ["Br", "2i", 0.3149, 0.9483, 0.6463], ["Br", "2i", 0.3207, 0.2871, 0.0154]], "relaxed_in": "r²SCAN+rVV10", "starting_structure": "a calculated one from the Alexandria database"}, "ground_state": {"method": "r²SCAN+rVV10", "program": "dft", "energy_above_hull_meV_per_atom": 31, "magnetic_order": "antiferromagnetic"}, "notes_on_the_results": {"notes": ["Every transition is moved up by 0.94 eV, which makes the least direct gap 1.27 eV, as in HSE06. That is also its band gap.", "The transition across r²SCAN+rVV10's least direct gap is forbidden or nearly so: its Kane energy 2|p|²/m is under 0.01 eV. The first transition at that point whose mean Kane energy is 1 eV or more lies 2.97 eV higher.", "Up to 8 eV, the mean ε₂, smoothed by 0.1 eV, has peaks of 8.1 at 2.2 eV and 5.7 at 4.3 eV.", "Light of 589 nm lies above the direct gap, so the index there is the real part of a complex one, which we haven't tested and which can change fast with the wavelength. The mean index doesn't rise from 656 nm to 486, where it is 3.04 and 2.19, so it has no Abbe number.", "The mean indices, the absorption, its onsets and the efficiency are from n and k averaged over the three principal polarisations, whose permittivities are the eigenvalues of the complex tensor. The electronic permittivity is the mean of those eigenvalues in the static limit, and so needn't be the mean index squared. At 589 nm the three polarisations have indices of 2.98, 3.47 and 3.95, and coefficients 4πk/λ of 13, 36 and 20 per μm. The principal polarisations aren't all linear here, so their indices differ from those of linear ones, which give the birefringence. Where the polarisations differ much, a real film or powder can be far from their mean, depending on its grains' size and orientation.", "Sunlight (AM1.5G) offers 36.8 mA/cm² above the band gap of 1.27 eV, of which a film 500 nm thick on a mirror, with no reflection at its front, absorbs 35.9. With only the radiative loss of a perfect absorber with that gap, a film's efficiency would be 32.0%. That is as uncertain as the absorption near the edge.", "The shift exceeds the gap that it corrects, so the strength of the absorption near the edge is uncertain. Where that absorption is strong, the index is uncertain too, even at long wavelengths. In a magnet one shift for all transitions is crude, and those within an ion's own shell, which colour many such crystals, are missing.", "The remaining notes are on the crystal's structure and ground state.", "The crystal's relaxation began in space group C2/c with 14 atoms in the primitive cell, and didn't keep that symmetry.", "The ground state leaves out spin–orbit coupling, which is strong on Ru, and can change or remove the moments, and with them the order and any gap."]}, "run_times": {"this_property": ["HSE06 single point with band energies (28 atoms, 12 k-points, bands at 8 k-points, spin-polarised): 3.6 min on 32 vCPUs (Intel Xeon).", "PBEsol+U single point (28 atoms, 4 k-points, spin-polarised): 37 s on 4 vCPUs (Intel Xeon).", "PBEsol+U single point (28 atoms, 4 k-points, spin-polarised): 8 s on 16 vCPUs (Intel Xeon).", "PBEsol+U search for the lowest filling of the orbitals (28 atoms, 4 k-points, spin-polarised, light settings): 5.1 min on 4 vCPUs (Intel Xeon).", "HSE06 single point with band energies (28 atoms, 12 k-points, bands at 8 k-points, spin-polarised): 32 min on 32 vCPUs (Intel Xeon).", "r²SCAN+rVV10 single point with independent-particle optics, 2 runs (28 atoms, 64 k-points, spin-polarised): 2.8 min (1 k-point for the optics, 56 empty bands) and 82 min (162 empty bands, k·p interpolation between the k-points) on 16 vCPUs (Intel Xeon).", "Together these used 42 vCPU-hours."]}}